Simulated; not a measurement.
{"formula": "Co3OF5", "space_group": "Cm", "property": "magnetic ordering temperature, exchange couplings and magnons", "method": {"name": "r²SCAN+U (U = 2.3 eV on Co) fit to collinear orders' energies, with a classical Monte Carlo", "program": "The DFT code and UppASD 6.0.2", "known_error": "On oxides and fluorides with a U it was mostly too low, and came within a quarter of the measured ordering temperature for 7 of 9 in our first test but only 1 of 11 in a second, where it gave 0.1 to 2 times the measured one, and it was far too high for a ferromagnetic iodide."}, "notes": ["These values belong to the calculated collinear order, which may well not be the real one, and another order would have others.", "The couplings are from the energies of collinear orders, with the relaxed crystal held. 37 runs were made, in cells of up to 36 atoms. The k-meshes have 30 to 48 points.", "In a ferrimagnet the Curie–Weiss temperature describes only the susceptibility far above the transition, and says little about the transition itself.", "The Curie–Weiss temperature is much rougher than an ordering temperature, and can have the wrong sign where couplings compete.", "A coupling's neighbours are the number of such pairs that an atom of its first site has, on average.", "With a U the couplings and magnons may still be too strong. Classical spins order too low, which can hide that in the temperature.", "An element's sites are numbered as they come in the structure.", "The remaining notes are on the crystal's structure and ground state.", "In our tests on five chlorides and bromides, the gap in r²SCAN with a U was up to 1.5 eV too narrow. We have tested no fluoride, whose gap may be several eV too narrow.", "r²SCAN+U can choose the wrong magnetic order, or give one to a crystal that really has none."], "structure": {"cell": {"a": 8.991, "b": 6.696, "c": 7.156, "beta": 109.6}, "sites": [["Co", "2a", 0, 0, 0], ["Co", "2a", -0.0019, 0, 0.5224], ["Co", "2a", 0.3186, 0, 0.8639], ["Co", "2a", 0.3342, 0, 0.3361], ["Co", "2a", 0.6522, 0, 0.1862], ["Co", "2a", 0.6578, 0, 0.6863], ["O", "2a", 0.0906, 0, 0.8197], ["O", "2a", 0.4229, 0, 0.1558], ["F", "2a", 0.2349, 0, 0.5479], ["F", "2a", 0.5523, 0, 0.8867], ["F", "2a", 0.763, 0, 0.4827], ["F", "2a", 0.8935, 0, 0.2106], ["F", "4b", 0.1556, 0.1932, 0.1909], ["F", "4b", 0.3265, 0.3059, 0.8561], ["F", "4b", 0.4907, 0.1965, 0.516]], "relaxed_in": "r²SCAN+U (U = 2.3 eV on Co)", "starting_structure": "a calculated one from the Materials Project"}, "values": {"curie_temperature_K": 146, "mean_field_temperature_K": 349, "curie_weiss_temperature_K": -298, "model_keeps_the_order": true, "magnon_bandwidth_meV": 73, "mean_spins_with_what_they_induce_μB": {"Co1": 4.0, "Co2": 3.0, "Co3": 3.0, "Co4": 4.0, "Co5": 3.0, "Co6": 3.0}, "chief_couplings": [{"pair": "Co2–Co3", "distance_Å": 3.09, "neighbours": 1, "spins": "parallel", "J_meV": 4.7}, {"pair": "Co3–Co5", "distance_Å": 3.11, "neighbours": 1, "spins": "parallel", "J_meV": 4.6}, {"pair": "Co1–Co4", "distance_Å": 3.16, "neighbours": 1, "spins": "parallel", "J_meV": -4.7}, {"pair": "Co2–Co5", "distance_Å": 3.23, "neighbours": 1, "spins": "parallel", "J_meV": -2.0}, {"pair": "Co1–Co3", "distance_Å": 3.32, "neighbours": 1, "spins": "opposed", "J_meV": -45.7}, {"pair": "Co1–Co3", "distance_Å": 3.71, "neighbours": 2, "spins": "opposed", "J_meV": -3.4}, {"pair": "Co3–Co4", "distance_Å": 3.33, "neighbours": 1, "spins": "opposed", "J_meV": -44.4}, {"pair": "Co3–Co4", "distance_Å": 3.83, "neighbours": 1, "spins": "opposed", "J_meV": -4.5}, {"pair": "Co4–Co5", "distance_Å": 3.37, "neighbours": 1, "spins": "opposed", "J_meV": -38.1}, {"pair": "Co4–Co5", "distance_Å": 3.72, "neighbours": 2, "spins": "opposed", "J_meV": -2.6}, {"pair": "Co1–Co2", "distance_Å": 3.41, "neighbours": 1, "spins": "opposed", "J_meV": -38.5}, {"pair": "Co1–Co2", "distance_Å": 3.74, "neighbours": 1, "spins": "opposed", "J_meV": -4.0}, {"pair": "Co5–Co6", "distance_Å": 3.59, "neighbours": 1, "spins": "opposed", "J_meV": -2.6}, {"pair": "Co2–Co6", "distance_Å": 3.63, "neighbours": 1, "spins": "opposed", "J_meV": -1.6}, {"pair": "Co2–Co6", "distance_Å": 3.68, "neighbours": 2, "spins": "opposed", "J_meV": -0.8}, {"pair": "Co3–Co6", "distance_Å": 3.68, "neighbours": 1, "spins": "opposed", "J_meV": -3.2}, {"pair": "Co3–Co6", "distance_Å": 3.7, "neighbours": 2, "spins": "opposed", "J_meV": -1.9}, {"pair": "Co2–Co4", "distance_Å": 3.69, "neighbours": 1, "spins": "opposed", "J_meV": -4.2}, {"pair": "Co2–Co4", "distance_Å": 3.72, "neighbours": 2, "spins": "opposed", "J_meV": -3.7}, {"pair": "Co1–Co5", "distance_Å": 3.69, "neighbours": 2, "spins": "opposed", "J_meV": -2.2}, {"pair": "Co1–Co5", "distance_Å": 3.79, "neighbours": 1, "spins": "opposed", "J_meV": -4.7}]}, "ground_state": {"method": "r²SCAN+U", "program": "dft", "energy_above_hull_meV_per_atom": 46, "magnetic_order": "ferrimagnetic", "kind_of_order_is_decided_in_this_method": false}, "notes_on_the_results": {"notes": ["They are fitted to E = −Σ J e·e over pairs of unit vectors, so a positive J favours parallel spins. There are 24 couplings, out to 3.8 Å, which take in those of longer bonds. Of the couplings, 3 are too small to tell from none, and taken as none. The fit misses the energies by 0.73 meV per spin, where those energies span 74 meV per spin.", "All of one atom's couplings add up to: Co1 +99.4, Co2 +60.1, Co3 +118, Co4 +99.1, Co5 +57.5, Co6 +12.8 meV. In such a sum each counts as positive where it favours this order. In the model, parallel spins lie 74 meV per spin above this order, with the structure held.", "In the model this order is stable against every small turn, so no spiral, canting or other order lies lower.", "The magnons are from linear spin-wave theory without anisotropy, and the long waves' energy doesn't go as the square of their wavevector, so no stiffness is given for them.", "With the same couplings, quantum spins that all had one S would have mean-field and Curie–Weiss temperatures (S + 1)/S times as large as these classical ones. But the model's moments differ in size, and if the real spins do too, no such factor holds."]}, "run_times": {"this_property": ["r²SCAN+U single point, 20 runs (18 atoms, 48 k-points, spin-polarised): 33 to 64 s each on 4 vCPUs (Intel Xeon), summing to 17 min.", "r²SCAN+U single point, 17 runs (36 atoms, 30 k-points, spin-polarised): 21 to 85 s each on 16 vCPUs, summing to 10 min.", "UppASD, classical Heisenberg Monte Carlo temperature scan with the model's ground state and spin waves (6 spins and 27 couplings per cell, supercells of some thousands of spins): 21 s on 16 vCPUs (AMD EPYC).", "Together these used 4.0 vCPU-hours."]}}